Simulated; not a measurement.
{"formula": "C3H13CaO11P", "space_group": "P2_1", "property": "spin–orbit splittings at the band edges", "method": {"name": "r²SCAN with spin–orbit coupling", "program": "dft", "known_error": "In our tests on 11 semiconductors with no atom heavier than tellurium, r²SCAN's split-off energies were typically 5% under the measured ones (in Carrier and Wei, arXiv:cond-mat/0403409), while its gaps are usually too narrow, and its spin splittings have had only one test against measurement (Sakano et al., arXiv:1205.3005)."}, "notes": ["The bands, and so the gap, were made self-consistent with spin–orbit coupling, with no atom moved.", "Coordinates of k are in the reciprocal axes of the conventional cell.", "The remaining notes are on the crystal's structure and ground state.", "The gap in r²SCAN+rVV10 is typically 20 to 30% too narrow, by our tests."], "structure": {"cell": {"a": 5.695, "b": 7.644, "c": 12.307, "beta": 103.21}, "sites": [["Ca", "2a", 0.2468, 0.0012, 0.2205], ["H", "2a", 0.0641, 0.8261, 0.8083], ["H", "2a", 0.0606, 0.8107, 0.397], ["H", "2a", 0.0536, 0.803, 0.0003], ["H", "2a", 0.1488, 0.4184, 0.6755], ["H", "2a", 0.1403, 0.4389, 0.9937], ["H", "2a", 0.1004, 0.1892, 0.4208], ["H", "2a", 0.1323, 0.1551, 0.7335], ["H", "2a", 0.2371, 0.6759, 0.8581], ["H", "2a", 0.251, 0.5082, 0.3911], ["H", "2a", 0.4275, 0.2624, 0.0801], ["H", "2a", 0.4265, 0.0221, 0.5848], ["H", "2a", 0.4648, 0.2879, 0.5262], ["H", "2a", 0.4681, 0.081, 0.0258], ["C", "2a", 0.3307, 0.6795, 0.585], ["C", "2a", 0.4146, 0.4433, 0.3796], ["C", "2a", 0.4421, 0.2658, 0.4362], ["P", "2a", 0.4939, 0.0597, 0.8058], ["O", "2a", 0.0018, 0.8818, 0.0521], ["O", "2a", 0.016, 0.3371, 0.6817], ["O", "2a", 0.0673, 0.7138, 0.8457], ["O", "2a", 0.131, 0.7395, 0.5323], ["O", "2a", 0.2108, 0.0403, 0.7614], ["O", "2a", 0.2456, 0.1546, 0.3929], ["O", "2a", 0.3599, 0.5585, 0.6558], ["O", "2a", 0.394, 0.4157, 0.2626], ["O", "2a", 0.4319, 0.7394, 0.2188], ["O", "2a", 0.434, 0.4907, 0.0764], ["O", "2a", 0.4557, 0.1373, 0.0968]], "relaxed_in": "r²SCAN+rVV10", "starting_structure": "a measured one from the Crystallography Open Database"}, "values": {"r²SCAN_gap_without_the_coupling_eV": 5.44, "r²SCAN_gap_with_the_coupling_eV": 5.44, "valence_top_at": "zone-boundary point k = (0.5, 0, −0.5)", "conduction_bottom_at": "Γ", "valence_spin_splitting_meV": 0, "valence_spin_splitting_coefficient_α_eV_Å": "under 0.05", "conduction_spin_splitting_meV": 0, "conduction_spin_splitting_coefficient_α_eV_Å": "under 0.05"}, "ground_state": {"method": "r²SCAN+rVV10", "program": "dft", "energy_above_hull_meV_per_atom": 74, "magnetic_order": "none"}, "notes_on_the_results": {"notes": ["Without the coupling, neither edge is a threefold level that lies clear of the other bands, so no split-off energy is given.", "Spins at the valence edge: the band's two branches lie within 1 meV of each other. Near the zone-boundary point k = (0.5, 0, −0.5) they have no splitting that is linear in k, or one with a coefficient under 0.05 eV Å.", "Spins at the conduction edge: the band's two branches lie within 1 meV of each other. Near Γ they have no splitting that is linear in k, or one with a coefficient under 0.05 eV Å."]}, "run_times": {"this_property": ["r²SCAN single point, 2 runs (58 atoms): 12 s (24 k-points) and 29 s (72 k-points) on 16 vCPUs (AMD EPYC).", "r²SCAN single point with band energies, 2 runs (58 atoms, 24 k-points): 28 s (bands at 28 k-points) and 49 s (bands at 74 k-points) on 16 vCPUs (AMD EPYC).", "r²SCAN+SOC single point with band energies (58 atoms, 24 k-points, with a search for the band edges over many further k-points): 3.5 min on 16 vCPUs (AMD EPYC).", "Together these used 87 vCPU-minutes."]}}